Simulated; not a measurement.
{"formula": "H2TeO4", "space_group": "P2_1/c", "property": "refractive index and optical absorption", "method": {"name": "r²SCAN+rVV10 by independent particles, moved to HSE06's gap, without excitons, local fields, phonons or spin–orbit coupling", "program": "dft", "known_error": "In our tests on 54 crystals with direct gaps over 1.2 eV, it missed the refractive index measured below the gap by 3% on average, while Abbe numbers were about a quarter too high, and absorption near the edge was often only half the measured."}, "notes": ["Local fields would lower the index and the absorption most for light polarised perpendicular to its layers. In our tests on four layered semiconductors, that index less the one within the layers was 0.2 to 0.6 too high, so a large birefringence may be half the real one, and a small one many times too small or of the wrong sign. If p, d or f levels of Te form a band edge, spin–orbit coupling mixes them, which can brighten a weak or forbidden transition, though not one that parity forbids, and can shrink the spread between polarisations.", "The onsets share the error of HSE06's gap. In our tests on 150 semiconductors to which it gave 1 to 4 eV, HSE06 missed the measured gap by 0.3 eV on average, and was up to about 1 eV too narrow in ionic ones.", "The remaining notes are on the crystal's structure and ground state.", "The gap in r²SCAN+rVV10 is typically 20 to 30% too narrow, by our tests."], "values": {"refractive_index_at_long_wavelengths": 1.84, "electronic_permittivity": 3.38, "refractive_index_at_589_nm": 1.87, "refractive_index_at_589_nm_by_polarisation": {"at 52° from a": 1.84, "along b": 1.86, "at 25° from c": 1.91}, "birefringence_at_long_wavelengths": 0.062, "birefringence_at_589_nm": 0.069, "abbe_number": 36, "onset_of_direct_absorption_at_1_per_μm_eV": 4.47, "onset_above_band_gap_eV": 0.63, "onset_of_direct_absorption_at_10_per_μm_eV": 4.84, "direct_absorption_at_589_nm_per_μm": 0, "efficiency_of_an_ideal_solar_cell_0.5_μm_thick_by_direct_absorption_percent": 0.0}, "structure": {"cell": {"a": 5.842, "b": 4.847, "c": 5.222, "beta": 116.84}, "sites": [["H", "4e", 0.3984, 0.2407, 0.3054], ["Te", "2a", 0, 0, 0], ["O", "4e", 0.1131, 0.6846, 0.8624], ["O", "4e", 0.3419, 0.1346, 0.1273]], "relaxed_in": "r²SCAN+rVV10", "starting_structure": "a calculated one from the Open Quantum Materials Database"}, "ground_state": {"method": "r²SCAN+rVV10", "program": "dft", "energy_above_hull_meV_per_atom": 0, "magnetic_order": "none"}, "notes_on_the_results": {"notes": ["Every transition is moved up by 1.18 eV, which makes the least direct gap 3.84 eV, as in HSE06. That is also its band gap.", "The transition across r²SCAN+rVV10's least direct gap, at Γ, is forbidden or nearly so: its Kane energy 2|p|²/m is under 0.01 eV. The first transition at that point whose mean Kane energy is 1 eV or more lies 0.61 eV higher.", "Direct absorption that is under 1 per μm, but can still matter in a thick piece, begins at the least direct gap of 3.84 eV.", "Some polarisation reaches 1 per μm at 4.44 eV, and at 4.69 eV all of them do, a spread of 0.25 eV. The first polarisation lies along b and the last at 44° from a, 90° apart.", "Up to 11 eV, the mean ε₂, smoothed by 0.1 eV, has peaks of 1.7 at 7.1 eV and 1.4 at 8.5 eV."]}, "run_times": {"this_property": ["HSE06 single point with band energies (14 atoms, 80 k-points, bands at 4 k-points): 16 s on 16 vCPUs (Intel Xeon).", "r²SCAN+rVV10 single point with independent-particle optics (14 atoms, 120 k-points, 60-point k-mesh for the optics, 76 bands, k·p interpolation between the k-points): 20 s on 4 vCPUs (AMD EPYC).", "r²SCAN+rVV10 single point with independent-particle optics (14 atoms, 120 k-points, 1 k-point for the optics, 21 empty bands): 12 s on 4 vCPUs (AMD EPYC).", "Together these used 6.4 vCPU-minutes."]}}